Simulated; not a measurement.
{"formula": "La6PdZn", "space_group": "I4/mmm", "property": "relaxed structure and formation energy", "method": {"name": "r²SCAN", "program": "dft", "known_error": "On alloys and other crystals with few anions or none in our tests, it missed measured formation enthalpies by 0.05 eV per atom and volumes by 1.5% on average. Its competing phases and elements may have used any of our builds. Put on one zero, their energies agreed within 0.13 meV per atom in nine of ten, but about one magnetic run in fifty ended in another state."}, "notes": ["A learned potential took the relaxation's first steps, and DFT finished it. No distortion of lower symmetry was looked for, except any that an order of spins or orbitals brings, so the crystal may be unstable against one.", "The hull is built from a list of measured and predicted phases of these elements, in the same method. Most of those were relaxed by a learned potential and then loosely by DFT, which in a few left the potential's cell as it was.", "In our tests the cohesive energies of 22 transition metals missed by 0.4 eV per atom on average, and a compound carries its elements' errors in proportion.", "The states at the Fermi level are averaged over about 0.1 eV.", "A label such as La1 counts that element's sites, in the structure's order.", "The formation energy is relative to double hcp La, fcc Pd (ferromagnetic in r²SCAN, unlike the real metal; the moments lower that metal by about 10 meV per Pd atom) and hcp Zn.", "Our list of phases has no other structure of this formula, so none was compared.", "r²SCAN can give a metal moments that are too large, or that the real one lacks, and can choose the wrong order."], "structure": {"cell": {"a": 5.33, "c": 17.933}, "sites": [["La", "4e", 0, 0, 0.2523], ["La", "8g", 0, 0.5, 0.1003], ["Pd", "2a", 0, 0, 0], ["Zn", "2b", 0, 0, 0.5]], "relaxed_in": "r²SCAN", "before_relaxation": {"source": "a calculated one from the Alexandria database", "space_group": "I4/mmm", "cell": {"a": 5.288, "c": 17.832}, "sites": [["La", "4e", 0, 0, 0.2517], ["La", "8g", 0, 0.5, 0.1018], ["Pd", "2a", 0, 0, 0], ["Zn", "2b", 0, 0, 0.5]]}}, "values": {"formation_energy_eV_per_atom": -0.277, "energy_above_hull_meV_per_atom": 42, "cohesive_energy_eV_per_atom": 3.92, "band_gap_eV": 0.0, "states_at_fermi_level_per_eV_per_atom": 0.95, "unenhanced_sommerfeld_coefficient_mJ_per_K2_per_mol_of_atoms": 2.23, "density_g_per_cm3": 6.55, "volume_Å3_per_atom": 31.85, "magnetic_order": "antiferromagnetic", "kind_of_order_is_decided_in_this_method": true, "net_moment_μB_per_formula_unit": 0.0, "dimensions_of_bonding": 3, "is_polar": false, "nearest_neighbours_Å": {"La–Pd": 3.22, "La–Zn": 3.22, "La–La": 3.6}, "neighbours": {"La1": "12 La (4 at 3.75, 4 at 3.77 and 4 at 3.81 Å) [cuboctahedron]", "La2": "2 Pd at 3.22 Å, 2 Zn at 3.22 Å and 9 La at 3.60 to 3.81 Å", "Pd": "8 La at 3.22 Å [cube]", "Zn": "8 La at 3.22 Å [cube]"}, "shortest_distances_of_other_pairs_Å": {"Pd–Zn": 3.77}, "lowest_mixture_of_other_formulas": [{"formula": "La7Pd2Zn", "space_group": "P4/mbm", "share_of_atoms": 0.625, "formation_energy_eV_per_atom": -0.437, "structure_is_by_analogy": true}, {"formula": "La2Zn", "space_group": "I4/mmm", "share_of_atoms": 0.188, "formation_energy_eV_per_atom": -0.242, "structure_is_by_analogy": true}, {"formula": "La", "share_of_atoms": 0.188}], "energy_above_that_mixture_meV_per_atom": 42}, "run_times": {"relaxation_and_ground_state": ["The learned potential PET-MAD, first guess at the structure, which DFT may not use (8 atoms): 11 s on 4 vCPUs (Intel Xeon).", "r²SCAN single point, 9 runs: from 8 s (8 atoms, 147 k-points, light settings) to 84 s (8 atoms, 392 k-points, spin-polarised) on 4 vCPUs (AMD EPYC), summing to 6.0 min.", "r²SCAN single point, 5 runs (16 atoms, spin-polarised): from 23 s (64 k-points, light settings) to 84 s (100 k-points, light settings) on 16 vCPUs (AMD EPYC), summing to 4.0 min.", "r²SCAN relaxation, 3 runs (spin-polarised): from 24 s (8 atoms, 147 k-points, 6 steps) to 32 s (16 atoms, 100 k-points, 4 steps) on 16 vCPUs (AMD EPYC), summing to 81 s.", "r²SCAN single point with band energies (16 atoms, 196 k-points, bands at 57 k-points, spin-polarised): 74 s on 16 vCPUs (AMD EPYC).", "Together these used 2.2 vCPU-hours."]}}